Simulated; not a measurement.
{"formula": "CaPtSn", "space_group": "P-62m", "property": "relaxed structure and formation energy", "method": {"name": "r²SCAN", "program": "our DFT code", "known_error": "On alloys and other crystals with few anions or none in our tests, it missed measured formation enthalpies by 0.05 eV per atom and volumes by 1.5% on average. Its competing phases and elements may have used any of our builds. Put on one zero, their energies agreed within 0.13 meV per atom in nine of ten, but about one magnetic run in fifty ended in another state."}, "notes": ["A learned potential took the relaxation's first steps, and DFT finished it. No distortion of lower symmetry was looked for, except any that an order of spins or orbitals brings, so the crystal may be unstable against one.", "The values with spin–orbit coupling rest on a further run, with no atom moved. All the others leave it out. In our tests on six compounds, our DFT code and VASP differed by 0.01 eV per atom on average in the coupling's effect on the formation energy.", "The hull is built from a list of measured and predicted phases of these elements, in the same method. Most of those were relaxed by a learned potential and then loosely by DFT, which in a few left the potential's cell as it was.", "In our tests the cohesive energies of 22 transition metals missed by 0.4 eV per atom on average, and a compound carries its elements' errors in proportion.", "The states at the Fermi level are averaged over about 0.1 eV.", "A label such as Pt1 counts that element's sites, in the structure's order.", "The formation energy is relative to fcc Ca, fcc Pt and grey Sn.", "r²SCAN puts grey tin, the reference for Sn, about 0.1 eV per atom too far below white tin, the metal (against the real difference in Mehl et al., arXiv:2010.07168). So a metal's formation energy can be about 0.1 eV too high for each Sn atom, as our fit to measured intermetallics also finds, with a wide scatter. That changes its energy above the hull only where elemental Sn is a competing phase."], "values": {"formation_energy_eV_per_atom": -0.958, "energy_above_hull_meV_per_atom": 42, "cohesive_energy_eV_per_atom": 4.63, "band_gap_eV": 0.0, "states_at_fermi_level_per_eV_per_atom": 0.4, "unenhanced_sommerfeld_coefficient_mJ_per_K2_per_mol_of_atoms": 0.93, "density_g_per_cm3": 8.88, "volume_Å3_per_atom": 22.07, "magnetic_order": "none", "formation_energy_with_spin_orbit_eV_per_atom": -0.934, "band_gap_with_spin_orbit_eV": 0.0, "states_at_fermi_level_with_spin_orbit_per_eV_per_atom": 0.38, "dimensions_of_bonding": 3, "is_polar": false, "nearest_neighbours_Å": {"Pt–Sn": 2.8, "Ca–Pt": 3.02}, "neighbours": {"Ca": "5 Pt (1 at 3.02 and 4 at 3.07 Å) and 6 Sn (2 at 3.25 and 4 at 3.38 Å)", "Pt1": "6 Sn at 2.82 Å and 3 Ca at 3.02 Å", "Pt2": "3 Sn at 2.80 Å and 6 Ca at 3.07 Å", "Sn": "4 Pt (2 at 2.80 and 2 at 2.82 Å), 6 Ca (2 at 3.25 and 4 at 3.38 Å) and 2 Sn at 3.27 Å"}, "shortest_distances_of_other_pairs_Å": {"Ca–Ca": 3.88}, "lowest_mixture_of_other_formulas": [{"formula": "Ca2Pt2Sn", "space_group": "C2/c", "share_of_atoms": 0.5, "formation_energy_eV_per_atom": -1.026, "structure_is_by_analogy": true}, {"formula": "Ca2Pt3Sn5", "space_group": "Pnma", "share_of_atoms": 0.333, "formation_energy_eV_per_atom": -0.773, "structure_is_from": "the Materials Project"}, {"formula": "Ca2PtSn2", "space_group": "C2/m", "share_of_atoms": 0.167, "formation_energy_eV_per_atom": -0.892, "structure_is_from": "OQMD"}], "energy_above_that_mixture_meV_per_atom": -39}, "structure": {"cell": {"a": 7.395, "c": 4.193}, "sites": [["Ca", "3f", 0.4088, 0, 0], ["Pt", "1a", 0, 0, 0], ["Pt", "2d", "1/3", "2/3", 0.5], ["Sn", "3g", 0.7448, 0, 0.5]], "relaxed_in": "r²SCAN", "before_relaxation": {"source": "a calculated one from the Open Quantum Materials Database", "space_group": "P-62m", "cell": {"a": 7.415, "c": 4.234}, "sites": [["Ca", "3f", 0.4096, 0, 0], ["Pt", "1a", 0, 0, 0], ["Pt", "2d", "1/3", "2/3", 0.5], ["Sn", "3g", 0.745, 0, 0.5]]}}, "notes_on_the_results": {"notes": ["The crystal lies 42 meV per atom above another structure of this formula, one from the Materials Project in space group Pnma. That structure has a formation energy of −1.000 eV per atom and 22.4 Å³ per atom, and is listed with 12 atoms in its primitive cell. On its own mesh of k-points, that structure's gap is zero in r²SCAN. The Materials Project or the COD lists a sample in that space group.", "No lower state came from starting with parallel spins."]}, "run_times": {"relaxation_and_ground_state": ["The learned potential PET-MAD, first guess at the structure, which DFT may not use (9 atoms): 23 s on 4 vCPUs (Intel Xeon).", "Our DFT code, r²SCAN single point, 5 runs (9 atoms): from 10 s (225 k-points, light settings) to 20 s (588 k-points) on 4 vCPUs (Intel Xeon), summing to 86 s.", "Our DFT code, r²SCAN relaxation (9 atoms, 225 k-points, 5 steps): 25 s on 4 vCPUs (Intel Xeon).", "Our DFT code, r²SCAN relaxation (9 atoms, 588 k-points, 4 steps): 10 s on 16 vCPUs (AMD EPYC).", "Our DFT code, r²SCAN single point with band energies (9 atoms, 270 k-points, bands at 120 k-points): 15 s on 16 vCPUs (AMD EPYC).", "Our DFT code, r²SCAN single point with density of states (9 atoms, 112 k-points, 896-point k-mesh for the density of states): 14 s on 4 vCPUs (AMD EPYC).", "Our DFT code, r²SCAN+SOC single point with density of states (9 atoms, 112 k-points, 896-point k-mesh for the density of states): 29 s on 16 vCPUs (AMD EPYC).", "Together these used 24 vCPU-minutes."]}}